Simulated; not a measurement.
{"formula": "Cs2PtPa3O12", "space_group": "R-3m", "property": "effective masses", "method": {"name": "r²SCAN without spin–orbit coupling or phonons, as the bare bands' conductivity masses, averaged over each edge's carriers at 300 K", "program": "The DFT code and BoltzTraP2 26.3.1"}, "notes": ["A carrier's mass is the harmonic mean over directions.", "The distance to the next band is the least at one k-point, among the states within 0.1 eV of the edge.", "The masses are averaged over magnetic domains.", "The moments are held in their order, which a real crystal may have lost at 300 K. Another order, even of nearly the same energy, can halve or double a heavy mass.", "In reality an actinide's 5f bands are much changed by spin–orbit coupling and by correlation, which are left out, so the figures for any edge that is made of them are only a rough guide.", "The remaining notes are on the crystal's structure and ground state.", "Few compounds of Pa have been made, so a missing competing phase is likelier than usual.", "The ground state's band edges weren't searched for again with spin–orbit coupling, so its gap with that may be too wide. The ground state's two gaps alone don't show whether spin–orbit coupling has inverted the bands.", "The magnetic orders were compared without spin–orbit coupling, which is strong on Pt, and can change which is lowest.", "r²SCAN can choose the wrong magnetic order, or give one to a crystal that really has none."], "caution": "Some of these results are doubtful; see the notes after them.", "structure": {"cell": {"a": 7.972, "c": 18.981}, "sites": [["Cs", "6c", 0, 0, 0.3763], ["Pt", "3a", 0, 0, 0], ["Pa", "9d", 0.5, 0, 0.5], ["O", "18h", 0.1141, 0.8859, 0.9434], ["O", "18h", 0.1274, 0.8726, 0.1936]], "relaxed_in": "r²SCAN", "starting_structure": "a calculated one from the Alexandria database"}, "values": {"electron_mass_mₑ": 4.0, "electron_masses_by_direction_mₑ": {"in the ab plane": 4.0, "along c": 4.1}, "electron_density_of_states_mass_mₑ": 6.7, "effective_density_of_conduction_states_at_300_K_per_cm3": 4.4e+20, "distance_to_the_next_conduction_band_of_its_spin_eV": 0.03, "hole_mass_mₑ": 4.9, "hole_masses_by_direction_mₑ": {"in the ab plane": 7.7, "along c": 2.8}, "hole_density_of_states_mass_mₑ": 3.8, "effective_density_of_valence_states_at_300_K_per_cm3": 1.9e+20, "distance_to_the_next_valence_band_of_its_spin_eV": 0.04}, "ground_state": {"method": "r²SCAN", "program": "dft", "energy_above_hull_meV_per_atom": 111, "magnetic_order": "antiferromagnetic"}, "notes_on_the_results": {"notes": ["Spin–orbit coupling, which is left out, takes much of r²SCAN's gap, so the real masses may be far from these, and even several times lighter.", "The gap of these bands, 0.13 eV, is well under HSE06's, 0.75, but HSE06 can overstate the gaps of such compounds, so either may be the nearer.", "The real crystal may be a metal, without these band edges.", "The magnetic cell is twice as large as the crystal's primitive cell. That folds the bands, so the next band can be the same one, brought from another wavevector.", "The remaining notes are on the crystal's structure and ground state.", "Without a U, the gap in r²SCAN of a compound with moments on an open d shell can be several times too narrow."], "on_the_method": {"known_error": "We have no test on magnets or on bands as narrow as its electrons' and holes', whose masses depend strongly on the functional, and whose real carriers often hop as small polarons."}}, "run_times": {"this_property": ["r²SCAN single point with band energies, 5 runs (36 atoms, 200 k-points, spin-polarised): from 2.0 min (bands at 217 k-points) to 12 min (bands at 320 k-points) on 16 vCPUs, summing to 28 min.", "BoltzTraP2, band interpolation and Boltzmann transport (36 atoms, 22 bands, 399 irreducible k-points): 6 s on 4 vCPUs (AMD EPYC).", "Together these used 7.4 vCPU-hours."]}}